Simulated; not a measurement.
{"formula": "YCoO3", "space_group": "Pnma", "property": "doping limits", "method": {"name": "r²SCAN supercells of the charged native defects, at one k-point, corrected for their size, and set against HSE06's band edges", "program": "VASP 6.6.1, with our DFT code for the band edges and the permittivity, and pydefect 0.10.1 for the correction", "known_error": "Where two crystals' limits differed by 0.75 eV or more, the one with the lower value had reached the higher measured carrier density in 26 of 26 p-type pairs, mostly against three oxides, and 36 of 47 n-type ones, and in wide gaps the limits can be too hopeful by 0.7 eV or more."}, "notes": ["A limit is the Fermi level at which the first of these native defects costs nothing, and says nothing of whether a dopant dissolves or is shallow.", "The remaining notes are on the crystal's structure and ground state.", "A real form can lie above another if it is made at high pressure or temperature. DFT can also misrank two forms, as r²SCAN puts rutile above anatase, and hcp Co above bcc."], "caution": "Some of these results are doubtful; see the notes after them.", "structure": {"cell": {"a": 5.413, "b": 7.358, "c": 5.131}, "sites": [["Y", "4c", 0.0697, 0.25, 0.4816], ["Co", "4a", 0, 0, 0], ["O", "4c", 0.4739, 0.25, 0.5968], ["O", "8d", 0.2, 0.5488, 0.6945]], "relaxed_in": "r²SCAN", "starting_structure": "a calculated one from the Materials Project"}, "values": {"host_band_gap_eV": 3.17, "p_type_limit_above_valence_band_eV": 0.1, "n_type_limit_below_conduction_band_eV": 0.44, "growth_for_these_limits": "the one that needs the least gas", "are_only_lower_bounds": true}, "ground_state": {"method": "r²SCAN", "program": "our DFT code", "energy_above_hull_meV_per_atom": 14, "magnetic_order": "none"}, "notes_on_the_results": {"notes": ["The limits are from vacancies of Y, Co and O; interstitial Y, Co and O; the antisites O on Y, O on Co, Y on O and Co on O. Net charges are in brackets, with any spin. With its electrons paired, each is taken at its usual charges, or, if it has none, at growing charges of both signs, up to one that is too great for it, and beyond 4 only as far as its ions' full charges lead. Unpaired electrons are tried where one of those states has a level for them. A listed state needn't be the defect's stable one anywhere in the gap, and at a high charge may include carriers that the host traps beside it. High spins are tried on an added Co atom, but seldom on those around a defect. The supercell has 80 atoms, and its images lie 10.3 Å apart. There, at one mean-value k-point, away from Γ, VASP relaxed 104 defect structures with PBEsol, and then, with r²SCAN, each defect's best at each charge that it held. A relaxation stops, often at its first step in the second functional, once it is predicted to gain under 4 meV more in the first or 8 meV in the second, and that gain is counted. One that runs out of steps may have up to 50 meV left. The size correction (after Kumagai and Oba) uses a static permittivity of 16.7 to 17.5 by axis.", "Aligned by the mean electrostatic potential, HSE06's valence-band top lies 1.65 eV below r²SCAN's, and its conduction-band bottom 0.54 eV above r²SCAN's, whose gap is 0.98 eV with the supercell's settings. HSE06 may make the gap of a non-magnetic compound of Co far too wide, as it does that of pyrite, FeS₂, by over 1 eV, and the limits then too deep. The chemical potentials are bounded by the crystal's competing phases, calculated in our DFT code with r²SCAN at 0 K, and by O₂ at 1000 K and 1 bar, with free energies from CODATA and the NIST-JANAF tables. Any lower form of its own formula is ignored.", "p-type limit: 0.10 eV, counted from the valence-band top into the gap. With the Fermi level there, Co on O (4+, spin 1/2) costs nothing. By HSE06's edges that is too near the edge to tell whether p-type doping is hindered. This is with chemical potentials, counted from the elements at 0 K, of −8.05 eV for Y, −1.73 eV for Co and −1.09 eV for O, in equilibrium with solid Y₂O₃ from the Materials Project and solid Co₃O₄ from the Materials Project. By these energies the crystal can't form from O₂ at 1000 K and 1 bar (−1.10 eV for O), so the growth that needs the least of that gas is taken, whether or not it is the best. For p-type doping it is usually the worst.", "In that growth, with the Fermi level at the valence-band top, the formation energies, in the order in which the donors would pin it, are −0.38 eV for Co on O (4+, spin 1/2), 0.72 eV for interstitial Co (3+), 0.31 eV for the O vacancy (+, spin 3/2), 0.96 eV for Co on O (3+, spin 1), 1.05 eV for interstitial Co (2+, spin 3/2), 3.35 eV for Y on O (5+), 4.09 eV for Y on O (4+, spin 1/2), 2.30 eV for Co on O (2+, spin 5/2), 3.67 eV for interstitial Y (3+), 5.61 eV for Y on O (3+), 6.53 eV for Y on O (2+, spin 3/2), 4.83 eV for interstitial Co (+), 4.84 eV for Co on O (+, spin 1) and 11.25 eV for Y on O (+). Co on O (4+, spin 1/2) has 4 O at 1.83 to 1.97 Å, where O had 2 Co at 1.94 Å and 3 Y at 2.27 to 2.55 Å (of which 3 Y are now 2.86 to 3.71 Å away and 2 Co are now 2.26 to 2.30 Å away), and lies 1.4 Å off the site.", "n-type limit: 0.44 eV, counted from the conduction-band bottom into the gap. With the Fermi level there, the Co vacancy (3−) costs nothing. This is in the same growth.", "In that growth, with the Fermi level at the conduction-band bottom, the formation energies, in the order in which the acceptors would pin it, are −1.32 eV for the Co vacancy (3−), 0.58 eV for the Y vacancy (3−), 1.14 eV for the Y vacancy (2−, spin 1/2), 2.19 eV for O on Co (3−), 4.53 eV for O on Y (4−, spin 1/2), 3.93 eV for O on Y (3−, spin 1), 3.67 eV for O on Y (2−, spin 1/2), 5.19 eV for O on Y (−) and 8.35 eV for Co on O (−). Where a defect costs more at a greater charge, by these energies it never takes that charge with the Fermi level in the gap. Around the Co vacancy (3−), its 6 nearest O (at first 1.91 to 1.94 Å away) move about 0.1 Å outwards.", "The O vacancy (2+), O on Y (+), O on Co (+), Co on O (5+) and O on Co (−) are left out, since each doesn't hold that charge here, and takes electrons from the valence band or from distant atoms. Interstitial O (2−), interstitial O (−), O on Y (5−), O on Co (5−), O on Co (4−), Y on O (−), Co on O (3−) and Co on O (2−) are left out, since each doesn't hold that charge here, and gives electrons to the conduction band or to distant atoms. Whether a defect holds a charge was tested only in PBEsol or r²SCAN, so a state that is left out might be held with the Fermi level between r²SCAN's band edge and HSE06's. Both limits lie beyond r²SCAN's own band edges, so such a state could pin the Fermi level sooner. Co on Y wasn't calculated, being neutral at the ions' usual charges. But such an added ion may take another charge, so a limit may be too hopeful. A hole or an electron in a wide orbital that is made of a band's own states is taken to move with that band's edge from r²SCAN to HSE06. The formation energies above include that change, which is 1.09 eV for Y on O (+), 0.54 eV for O on Y (3−, spin 1) and 1.09 eV for O on Y (4−, spin 1/2).", "A separate study of Co on Y found a state at a charge of +2 that isn't counted here. In the same growth it would put the p-type limit at 0.60 eV, so the one that is given may be too hopeful.", "The remaining notes are on the crystal's structure and ground state.", "The crystal lies 14 meV per atom above another structure of this formula, one from our own calculations in space group P2_1/m.", "At its size, the gap in r²SCAN is typically 20 to 40% too narrow, by our tests, and can be under half the real one."]}, "run_times": {"this_property": ["Our DFT code, r²SCAN single point, 2 runs (20 atoms): 9 s (54 k-points) and 15 s (200 k-points) on 4 vCPUs (AMD EPYC).", "Our DFT code, HSE06 single point with band energies (20 atoms, 90 k-points, bands at 4 k-points): 3.4 min on 16 vCPUs (AMD EPYC).", "Our DFT code, r²SCAN single point with band energies (20 atoms, 96 k-points, bands at 4 k-points): 21 s on 4 vCPUs (AMD EPYC).", "Our DFT code, r²SCAN DFPT Γ-point phonons, permittivity and Born charges with their ground state (20 atoms, 120 k-points, further k-points of its own for the field's response): 3.2 min on 16 vCPUs (AMD EPYC).", "pydefect, finite-size charge corrections, 139 runs: 2 to 4 s each on 4 vCPUs, summing to 5.5 min.", "Its runs, timed or not, include those on the perfect crystal, and any on an element, but not those behind its hull of competing phases."]}}